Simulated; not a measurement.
{"material": "Cr(110) on TiC(110) (rock salt structure)", "family": "metal films on conducting carbides and nitrides", "design": {"metal": "Cr(110)", "substrate": "TiC(110)"}, "interface": "Cr(110) on TiC(110) (rock salt structure)", "metal_structure": "bcc", "model": "A clean film on a clean face, at 0 K. It is strained to a common cell with at least six of its atoms to a layer, and never to a smaller one or a multiple of that, even where the two lattices match, so it usually meets the face at many different sites. The work of adhesion is the work to part them, or twice the metal's surface energy if that is less. The contact angle follows from it by the Young–Dupré equation.", "method": "r²SCAN+rVV10 with PAW at 450 eV, in our DFT code. The learned potential PET-MAD searched for the face's reconstruction and the film's placing, and DFT relaxed the lowest that it found, with the ceramic's lower half held and the film's outer layers rigid. There is no dipole correction. The ceramic's surface energy is that of the lowest reconstruction that PET-MAD found in short searches of the face's smallest cell and of larger ones, by r²SCAN+rVV10 in our DFT code, with its own PAW datasets and a smooth cutoff centred on 390 eV. It was relaxed on the slab's top, and the underside's share was taken off, so that the value is for a slab with it on both faces. A longer search might lower it. The metal's surface energy is for the film's own strain, by r²SCAN+rVV10 in our DFT code, with its own PAW datasets and a smooth cutoff centred on 480 eV. The crystal was strained in the plane as the film is, and its planes' spacing was relaxed. A slab of eight such planes, with one cell in the plane and so no room to reconstruct, was relaxed, and counted from that crystal. With no strain that method gives 3.13 J/m², against 3.13 at 450 eV in our DFT code. Each material's crystal, the ceramic's surface energy and an insulator's band edges were calculated once beforehand, and aren't among this design's timed runs. The crystals and edges are from our DFT code.", "check_against_measurements": {"summary": "The work of adhesion was compared with published wetting, mostly read at second hand (Samsonov 1980, Xiao 1996, Nicholas 1998, Frage 2002, and others). Nearly all is of liquid drops, whose works were divided by 0.78, the median ratio of the liquids' measured tensions to the calculated surface energies. Only six pairs on these crystals were scored, too few for a verdict. Changes between Ag, Cu, Co and Ni on TiN were 0.89 J/m² off, against 1.68 for predicting none. The one change of substrate was 2.7 J/m² off, against a single doubtful angle for Co on ZrN, so the least change is supported only for a change of metal. On TiN and TiC, Ag, Cu, Co and Sn came out 0.5 to 1.2 J/m² too high. Pairs that reacted in the laboratory or were disputed were left out, though some are allowed here, such as Co on TiC. The angle was not scored, and the height is unchecked. Those six are all on the rock salt structure. Two that were found later, Cu on Mo₂C and Ag on Ti₂SnC, were missed by 0.1 and 0.2 J/m². The second was calculated to wet fully, so its value is just twice silver's surface energy. The other structures are unchecked, as are films of Sb, Bi and compounds.", "properties": {"work of adhesion": {"bar": "missed, with an error in a change of 1.30 J/m² where at most 0.45 was allowed, on 4 independent changes where 8 were needed", "least_change_taken_as_resolved": "1.5 J/m²"}}}, "warnings": ["This method makes chromium far too magnetic, with 2.4 to 2.8 μB inside test films and a lattice constant of 2.945 Å in our DFT code, and 2.7 μB and 2.950 Å for the crystal in VASP, against a measured 0.62 μB and 2.884 Å (as quoted by Harris-Lee et al. 2021, arXiv:2103.02532). Held nonmagnetic, in cells of other strains, its surface energy was a quarter higher, and its work to part about 0.1 J/m² higher on three oxides and 1.0 higher on one nitride. So its values needn't be real chromium's.", "The pair was screened for reactions by a potential with no spin, which can miss this metal's."], "caution": "Some of these results are doubtful; see the notes after them.", "work_of_adhesion_J_per_m2": null, "work_to_part_J_per_m2": null, "work_to_part_before_sides_relax_J_per_m2": null, "work_to_part_by_PET_MAD_J_per_m2": null, "given_back_as_sides_relax_J_per_m2": null, "contact_angle_degrees": null, "metal_surface_energy_J_per_m2": 2.81, "ceramic_surface_energy_mean_of_both_faces_J_per_m2": 3.45, "first_layer_above_highest_ceramic_atom_angstrom": 1.41, "first_layer_to_nearest_ceramic_atom": {"Cr–C": {"least_angstrom": 2.08, "mean_angstrom": 2.29, "film_atoms": 6, "film_atoms_near_the_least": 5, "near_means_within_angstrom": 0.35}, "Cr–Ti": {"least_angstrom": 2.43, "mean_angstrom": 2.67, "film_atoms": 6, "film_atoms_near_the_least": 5, "near_means_within_angstrom": 0.35}}, "in_the_top_angstrom_of_a_cell_of_the_bare_face": "1 C and 1 Ti, for the reconstruction under the film", "area_angstrom2": 39.6, "film_principal_strains": [0.0374, 0.0374], "angle_as_laid_between_film_shortest_in_plane_bond_and_face_shortest_repeat_degrees": 15.8, "k_mesh": [5, 4, 1], "structure_relaxed_by_PET_MAD": {"cell_angstrom": [[3.055, 4.321, 0.0], [-6.111, 4.321, 0.0], [0.0, 0.0, 26.319]], "elements": ["C", "C", "C", "Ti", "Ti", "Ti", "C", "C", "C", "Ti", "Ti", "Ti", "C", "C", "C", "Ti", "Ti", "Ti", "C", "C", "C", "Ti", "Ti", "Ti", "C", "C", "C", "Ti", "Ti", "Ti", "C", "C", "C", "Ti", "Ti", "Ti", "Cr", "Cr", "Cr", "Cr", "Cr", "Cr", "Cr", "Cr", "Cr", "Cr", "Cr", "Cr", "Cr", "Cr", "Cr", "Cr", "Cr", "Cr", "Cr", "Cr", "Cr", "Cr", "Cr", "Cr"], "positions_angstrom": [[-3.056, 6.483, 5.5], [-0.001, 2.162, 5.5], [-3.056, 2.162, 5.5], [-3.055, 4.32, 5.62], [-6.11, 4.32, 5.62], [0.001, 4.32, 5.62], [-1.527, 4.321, 6.951], [-4.583, 4.321, 6.951], [1.528, 4.321, 6.951], [-1.528, 6.481, 6.975], [1.527, 2.16, 6.975], [-1.528, 2.16, 6.975], [-3.055, 6.481, 8.559], [0.0, 2.16, 8.559], [-3.055, 2.16, 8.559], [-3.055, 4.321, 8.559], [0.0, 0.0, 8.559], [0.0, 4.321, 8.559], [-1.511, 4.318, 10.107], [-4.583, 4.321, 10.098], [1.52, 4.319, 10.113], [-1.524, 6.48, 10.041], [1.525, 2.172, 10.036], [-1.532, 2.153, 10.055], [-3.057, 6.494, 11.603], [-0.017, 2.151, 11.609], [-3.057, 2.143, 11.63], [-3.055, 4.327, 11.623], [0.022, 0.0, 11.599], [-0.033, 4.313, 11.626], [-1.521, 4.36, 13.463], [-4.5, 4.348, 13.219], [1.558, 4.229, 13.638], [-1.553, 6.559, 12.959], [-4.598, 6.443, 12.933], [-1.538, 2.156, 12.999], [-0.933, 11.435, 15.181], [-4.953, 9.751, 15.183], [-0.019, 8.416, 14.646], [-1.318, 5.858, 15.179], [-2.651, 8.996, 14.738], [-3.283, 12.104, 14.838], [-1.901, 7.639, 16.832], [-2.947, 10.523, 16.85], [-3.988, 13.346, 16.913], [-0.45, 9.753, 16.824], [-4.475, 8.357, 16.954], [-5.52, 11.314, 16.856], [-0.924, 11.221, 18.737], [-4.997, 9.781, 18.737], [0.095, 8.34, 18.737], [-1.433, 6.18, 18.737], [-2.451, 9.06, 18.737], [-3.47, 11.941, 18.737], [-1.942, 7.62, 20.819], [-2.96, 10.501, 20.819], [-3.979, 13.381, 20.819], [-0.414, 9.78, 20.819], [-4.488, 8.34, 20.819], [-5.506, 11.221, 20.819]]}, "structure_relaxed_by_DFT": {"cell_angstrom": [[3.055, 4.321, 0.0], [-6.111, 4.321, 0.0], [0.0, 0.0, 26.319]], "elements": ["C", "C", "C", "Ti", "Ti", "Ti", "C", "C", "C", "Ti", "Ti", "Ti", "C", "C", "C", "Ti", "Ti", "Ti", "C", "C", "C", "Ti", "Ti", "Ti", "C", "C", "C", "Ti", "Ti", "Ti", "C", "C", "C", "Ti", "Ti", "Ti", "Cr", "Cr", "Cr", "Cr", "Cr", "Cr", "Cr", "Cr", "Cr", "Cr", "Cr", "Cr", "Cr", "Cr", "Cr", "Cr", "Cr", "Cr", "Cr", "Cr", "Cr", "Cr", "Cr", "Cr"], "positions_angstrom": [[-3.056, 6.483, 5.5], [-0.001, 2.162, 5.5], [-3.056, 2.162, 5.5], [-3.055, 4.32, 5.62], [-6.11, 4.32, 5.62], [0.001, 4.32, 5.62], [-1.527, 4.321, 6.951], [-4.583, 4.321, 6.951], [1.528, 4.321, 6.951], [-1.528, 6.481, 6.975], [1.527, 2.16, 6.975], [-1.528, 2.16, 6.975], [-3.055, 6.481, 8.559], [0.0, 2.16, 8.559], [-3.055, 2.16, 8.559], [-3.055, 4.321, 8.559], [0.0, 0.0, 8.559], [0.0, 4.321, 8.559], [-1.519, 4.319, 10.068], [-4.586, 4.322, 10.066], [1.531, 4.32, 10.079], [-1.526, 6.481, 10.007], [1.534, 2.176, 10.009], [-1.532, 2.143, 10.012], [-3.044, 6.507, 11.606], [0.0, 2.154, 11.619], [-3.06, 2.136, 11.609], [-3.05, 4.319, 11.595], [0.053, 0.001, 11.57], [-0.054, 4.314, 11.58], [-1.542, 4.267, 13.188], [-4.52, 4.373, 13.177], [1.546, 4.293, 13.63], [-1.529, 6.491, 12.95], [-4.569, 6.47, 12.93], [-1.542, 2.166, 12.939], [-0.913, 11.54, 15.242], [-4.983, 9.974, 15.253], [0.053, 8.615, 14.674], [-1.398, 6.427, 15.373], [-2.604, 9.165, 14.86], [-3.349, 12.365, 14.834], [-1.93, 7.926, 17.162], [-2.953, 10.765, 17.118], [-3.97, 13.598, 17.161], [-0.431, 9.993, 17.134], [-4.477, 8.6, 17.202], [-5.463, 11.532, 17.141], [-0.909, 11.479, 19.207], [-4.982, 10.039, 19.207], [0.11, 8.599, 19.207], [-1.418, 6.438, 19.207], [-2.436, 9.319, 19.207], [-3.455, 12.2, 19.207], [-1.927, 7.879, 21.29], [-2.945, 10.759, 21.29], [-3.964, 13.64, 21.29], [-0.399, 10.039, 21.29], [-4.473, 8.599, 21.29], [-5.492, 11.479, 21.29]]}, "notes_on_the_results": {"warnings": ["The ceramic's top, from which the height is taken, is at its highest C, and 0.55 Å above the bare face's. Of the atoms in its outer 1 Å, 3 of 3 C have risen by 0.10 to 0.55 Å. The rest have kept their heights within 0.1 Å.", "The film wasn't laid on the reconstruction whose surface energy is given, but on a costlier one. On the lower one its height, its structure and any barrier could differ a good deal.", "To fit the cell, the film's area is enlarged by over 5%. The metal's surface energy is that strained film's. The comparison with measurements used unstrained ones, so it doesn't test this one."], "why_null": "Values of work_of_adhesion_J_per_m2, work_to_part_J_per_m2, work_to_part_before_sides_relax_J_per_m2, work_to_part_by_PET_MAD_J_per_m2, given_back_as_sides_relax_J_per_m2 and contact_angle_degrees that aren't known to be sound are left out."}, "run_times": ["search of a film's placings with PET-MAD (60 atoms): 42 s on 16 vCPUs (AMD EPYC).", "r²SCAN+rVV10 relaxation of a slab in our DFT code, 6 runs (24 to 60 atoms): 45 to 832 s each on 16 vCPUs (AMD EPYC, Intel Xeon).", "r²SCAN+rVV10 relaxation of a metal's crystal and slab in our DFT code, 2 runs (16 atoms): 45 to 105 s each on 16 vCPUs (AMD EPYC, Intel Xeon)."]}